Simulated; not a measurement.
{"formula": "Sn3O2F2", "space_group": "Pnma", "property": "orbital make-up of the electronic states", "method": {"name": "r²SCAN+rVV10, with Löwdin's projections of the states", "program": "our DFT code", "known_error": "In our tests on 61 crystals, our DFT code and VASP agreed within 0.05 eV on a centre and 1 point on a share nine times in ten, but another choice of orbitals often changes a share by 10 to 60% of itself, and typically moves a centre by 0.1 eV, or by 0.3 for an early metal's d and 0.7 for a metal's p."}, "notes": ["Our DFT code projects the states on free atoms' orbitals, made orthogonal by Löwdin's method, and our own script averages over energy, so counts and shares are approximate.", "A shell's centre is the mean energy of the middle 80% of its filled states, over all its element's atoms, and its marks are the means around their 10% and 90% points. Its count includes its share of the bonds, so a formally empty shell has one too.", "What a shell has below the lowest energy that is counted, as in the 2s bands of N, O and F, is left out, so its count can be short.", "Energies are from the valence-band top, and states are counted down to −12 eV, or −17 for Sn 5s. A shell may have gaps between its marks, so its centre is a mean and needn't be a level. Weight in a distant band can pull a mark far out, and the centre too.", "The shares of the highest filled and the lowest empty state are means over any states that are degenerate with them. Those within 0.3 eV can differ, since a flatter band nearby can outweigh that state.", "The rest of the states lies in shells that aren't named, such as most elements' outer s, or in no orbital, as between the atoms.", "These states are calculated without spin–orbit coupling, which would split Sn 5p.", "The remaining notes are on the crystal's structure and ground state.", "The gap in r²SCAN+rVV10 is typically 20 to 30% too narrow, by our tests."], "structure": {"cell": {"a": 12.172, "b": 5.303, "c": 8.648}, "sites": [["Sn", "4c", 0.0829, 0.25, 0.1918], ["Sn", "4c", 0.0678, 0.25, 0.5973], ["Sn", "4c", 0.2812, 0.25, 0.8703], ["O", "8d", 0.0781, 0.0019, 0.3942], ["F", "4c", 0.2481, 0.25, 0.2386], ["F", "4c", 0.3381, 0.25, 0.6458]], "relaxed_in": "r²SCAN+rVV10", "starting_structure": "a calculated one from the Materials Project"}, "values": {"filled_shells": {"Sn 5s": {"electrons_per_atom": 1.6, "centre_eV": -4.46, "lower_mark_eV": -7.8, "upper_mark_eV": -0.5}, "Sn 5p": {"electrons_per_atom": 1.2, "centre_eV": -3.29, "lower_mark_eV": -5.8, "upper_mark_eV": -0.6}, "O 2p": {"electrons_per_atom": 5.0, "centre_eV": -4.25, "lower_mark_eV": -7.5, "upper_mark_eV": -1.6}, "F 2p": {"electrons_per_atom": 5.6, "centre_eV": -4.35, "lower_mark_eV": -6.2, "upper_mark_eV": -3.0}}, "shares_within_0.3_eV_of_the_valence_band_top_percent": {"Sn 5s": 38, "O 2p": 32, "Sn 5p": 26, "F 2p": 3, "the rest": 2}, "shares_within_0.3_eV_of_the_conduction_band_bottom_percent": {"Sn 5p": 73, "O 2p": 5, "Sn 5s": 5, "F 2p": 4, "the rest": 14}, "shares_of_the_highest_filled_state_percent": {"Sn 5s": 41, "O 2p": 33, "Sn 5p": 23, "F 2p": 2, "the rest": 1}, "shares_of_the_lowest_empty_state_percent": {"Sn 5p": 75, "Sn 5s": 4, "F 2p": 4, "O 2p": 3, "the rest": 13}}, "ground_state": {"method": "r²SCAN+rVV10", "program": "our DFT code", "energy_above_hull_meV_per_atom": 84, "magnetic_order": "none"}, "run_times": {"this_property": ["Our DFT code, r²SCAN+rVV10 single point with density of states (28 atoms, 45 k-points, 385-point k-mesh for the density of states): 59 s on 16 vCPUs (AMD EPYC)."]}}